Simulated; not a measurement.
{"film": "amorphous In–Zn oxide (In:Zn = 1:1)", "defect": "an added H₂ molecule", "series": "H₂ molecules in amorphous In–Zn oxide (In:Zn = 1:1), from site to site", "method": "Plane-wave PAW DFT in our DFT code, at the one k-point (¼, ¼, ¼) and at the film's own fixed lattice. r²SCAN found the structures, with the middle of a smooth cutoff at 330 eV in the searches and then at 540 eV. HSE06, DD-PBE0 and HISS are single points at those structures, at 510 eV. DD-PBE0 has 1/ε∞ = 0.248 of exact exchange, by the film's calculated ε∞, and HISS is a double range-separated hybrid. An even number of electrons was relaxed without spin, and then tested for a lower magnetic state in r²SCAN, but in the hybrids only at saddles with a narrow gap. \"HSE06, relaxed\" is no single point, but has each structure converged again in HSE06. At each charge DFT relaxed starting structures about the site, and for a full shell that stayed there a learned potential proposed more. The lowest form at the site was taken, which needn't be the lowest in the cell. Where hops were searched, it then settled, step by step, into any lower minimum that it reaches with its electrons kept, either over less than 0.2 eV or, if that minimum is no hop away, by a way no higher than its lowest hop. Values are for the settled form unless they say otherwise. Only intact H₂ was searched, and a split pair may lie lower. Its turning is treated as a harmonic vibration, which is crude in a wide void. A formation energy has the Fermi level at the conduction edge, counts O from ½O₂ and H from ½H₂ at rest, and has Kumagai and Oba's correction for a charge's images. A level (q/q′) is the Fermi level at which those charges tie. Levels are counted from the same method's conduction edge in the perfect cell, with its atoms at rest, so a negative one is in the gap and a positive one in the band. That edge is at Γ, from a 2×2×2 mesh. Electrons that spread over more than a quarter of the atoms are the band's, and give no value. Atoms' shares and charges, lengths and harmonic wavenumbers are r²SCAN's. A free energy adds the ideal gas and three modes for each atom that comes or goes, and no other change in the film's vibrations or edges. To see whether the glass itself had relaxed, each full shell's form was undone, with any missing O put back in the best of up to 25 holes. A form one hop away wasn't, and may include such a gain. It's the end of one of the lowest few hops, and others may end lower. In, Ga and Zn count as bonded to O within 2.65, 2.35 and 2.5 Å, and to H within 2.45, 2.2 and 2.25. A bond to O is broken or made if it passes that by 0.15 Å on both sides. Coordinates are in Å from the O, the vacant site, the H or the middle of two H.", "film's_making": "The film is modelled by 7 cubic, periodic and stoichiometric cells of 162 atoms, with no surface and no hydrogen of their own. A learned potential cooled each from a melt, at 10 K/ps from 1,900 to 700 K, at no pressure. 5 more of this film's cells were dropped for beginning to crystallise. r²SCAN relaxed the cells to zero pressure, though a cube keeps a shear stress of about 1 GPa, and aged them: it put a vacancy (neutral, and +2) or a proton at each O, or a hydride beside each metal atom, relaxed, undid that and relaxed again, and kept any form that was over 0.04 eV lower with no O–O or metal–metal bond. A wider search can still find lower ones. A sputtered or ALD film isn't made so, and its structure may differ.", "known_errors": "At 34 sites r²SCAN's search was repeated with twice the effort and another seed. Of their 60 forms, 49 kept their energy within 0.05 eV. Seven came out lower, by up to 0.4 eV (about 30% of r²SCAN's gap), and four higher, by up to 0.75. Forms in five compositions were relaxed again in cells eight times as large, in r²SCAN at the lower cutoff and with no new search. Some bare vacancies then gave their electrons to the band, and fell by 0.4 to 1.5 eV (30% of r²SCAN's gap or more), so the small cell can hold forms that a film wouldn't. They were all three neutral ones whose filled level lay within 0.3 eV of the conduction edge, three of 13 from there to 0.7, and seven of nine at +1 within 0.6, but none of 13 deeper forms. With electrons kept at the defect, 39 levels moved by 0.05 eV (root mean square; 4% of that gap), and 81 formation energies by 0.06, but 20 others, in which more than five atoms move over 0.5 Å, by 0.18 (15%). At the same structures, 16 r²SCAN levels differed in VASP by 0.04 eV, and 40 formation energies by 0.07 (root mean squares; 3 and 5% of the gap). From each method's conduction edge, 29 levels lay on average 0.57 eV higher in r²SCAN than in the RPA with G₀W₀'s edge, and 0.40 higher in HSE06 (19 and 14% of G₀W₀'s gap). DD-PBE0's and HISS's differed from the RPA's by 2 and 5% of it (root mean squares), though their gaps are 17% wider.", "lab_check": "We found no measured energy of H₂ in such a film, so that is unchecked. In crystalline ZnO, r²SCAN's harmonic H–H stretch was 1.4% under the one that measured lines imply.", "cell": {"atoms": "In36 Zn36 O90", "side_Å": 12.79, "film's_density_g/cm³": 6.32}, "site": "cell 5, site 143, an O that was chosen beside its cell's widest void", "cell's_gap_eV": {"r²SCAN": 0.99, "HSE06": 2.07, "DD-PBE0": 2.74, "HISS": 2.95, "HSE06, relaxed": 2.12}, "charges": [{"charge": "0", "starting_structures": "33, of which 3 went to another place or bonding", "hydrogen_is": "H₂", "hydrogen": [{"nearest_O_Å": 2.182, "other_H_Å": 0.749, "Bader_charge_e": 0.03}, {"nearest_O_Å": 2.649, "other_H_Å": 0.749, "Bader_charge_e": -0.05}], "from_the_chosen_site_Å": 2.43, "film's_change": {"furthest_move": "O by 0.12 Å"}, "atoms_within_3.5_Å_xyz": "H 0.08 0.35 -0.11; H -0.08 -0.35 0.11; O 0.20 2.13 -1.37; O 2.46 -0.33 1.29; Zn -1.94 -1.75 1.08; Zn -1.56 2.22 -0.82; O 1.57 -2.20 -0.96; O -1.89 -2.05 -0.81; Zn 1.03 -0.91 2.59; Zn -2.29 -0.50 -1.87; Zn 0.53 -1.68 -2.47; Zn 2.95 -0.27 -0.83; O -0.20 -2.30 2.06; Zn 0.00 2.48 2.04; O -1.72 2.46 1.15; O 0.48 0.91 3.08; Zn 0.86 -3.08 0.57; O -0.66 -0.26 -3.19; O -2.42 -0.31 2.20; O -3.04 0.96 -0.85; O 2.15 -0.19 -2.65; Zn -3.16 0.99 1.13", "H's_wavenumbers_cm⁻¹": [4269, 492, 430, 346, 313, 219], "formation_energy_eV": {"r²SCAN": 0.07, "HSE06": 0.19, "DD-PBE0": 0.18, "HISS": 0.11, "HSE06, relaxed": 0.19}, "to_add_for_a_free_energy_eV": {"for its H, against 0.05 bar of H₂": {"100 °C": 0.56, "250 °C": 0.76, "400 °C": 0.96}}}], "note_on_the_runs": "A run of rough relaxations has up to four, with the time of all and the steps of the longest.", "run_times": ["rough r²SCAN relaxations of a search, in our DFT code, 11 runs (162 to 164 atoms): 44 to 521 s each on 8 vCPUs (AMD EPYC, Intel Xeon).", "relaxations with a learned potential, and not DFT (164 atoms): 7 s on one shared H100.", "r²SCAN relaxation and single point, in our DFT code (164 atoms): 232 s on 8 vCPUs (AMD EPYC).", "single points in HSE06, DD-PBE0, HISS, with the search for lower states, in our DFT code, 2 runs (162 to 164 atoms): 38 to 52 s each on one H200.", "HSE06 relaxation and single point, in our DFT code, 2 runs (162 to 164 atoms): 20 to 26 s each on one H200.", "r²SCAN force constants by finite differences, in our DFT code (164 atoms): 384 s on 8 vCPUs (AMD EPYC).", "the molecule H₂ in each method, in our DFT code (2 atoms): 56 s on one H200.", "r²SCAN relaxation and single point, in our DFT code (162 atoms): 14 s on one H200.", "single points in r²SCAN, HSE06, DD-PBE0, HISS, with the search for lower states, in our DFT code (162 atoms): 119 s on one H200.", "single points in HSE06, with the search for lower states, in our DFT code (162 atoms): 34 s on one H200."]}